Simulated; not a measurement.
{"formula": "ErMn12", "space_group": "I-4m2", "property": "electric field gradients and quadrupole couplings", "method": {"name": "r²SCAN", "program": "our DFT code", "known_error": "In our tests on 74 crystals, none a known magnet or with a U, 83 quadrupole couplings lay typically 10% from the measured ones, but small ones can be far off, and in four salts with nearly degenerate d orbitals Fe's Mössbauer splittings were mostly 1.6 to 3 times too large."}, "notes": ["The gradients are for atoms at rest. Vzz is the tensor's principal value of largest size. A coupling is the size of eQVzz/h, for the isotope's tabulated quadrupole moment Q (Stone, IAEA, INDC(NDS)-0833, 2021). A site's number counts its element's sites in the structure's order.", "The gradients are those of the magnetic state, whose order, uneven filling of the orbitals or slight distortion can give a site a gradient or an asymmetry that the structure's symmetry forbids. Where it makes a site's atoms differ, the largest is given. An NQR line leaves out the hyperfine field of that order, which would split it.", "In our tests on five metals of lanthanides with 4f in the core, each relaxed in both codes, our DFT code's and VASP's gradients at atoms other than the lanthanide and Pt differed by up to a quarter, and small ones and their asymmetries by more.", "Any hyperfine field from the 4f moments of Er is left out.", "The remaining notes are on the crystal's structure and ground state.", "Er is calculated as trivalent, with its 4f electrons held in the core, so their moment and levels are left out. Its PAW file is pslibrary's, regenerated with an added f projector that was set by agreement with VASP.", "A non-collinear magnetic order, of which none was calculated, may be lower.", "r²SCAN can give a metal moments that are too large, or that the real one lacks, and can choose the wrong order.", "r²SCAN's large moments on Mn made several metals' volumes over 5% too large in our tests."], "caution": "The crystal's structure or ground state is in some doubt; see the notes after the results.", "values": {"sites": {"Er": {"Vzz_1e21_V_per_m2": null}, "Mn1": {"Vzz_1e21_V_per_m2": -2.55, "asymmetry": 0.45, "Vzz_axis": "at 44° to its shortest bond (to Mn)", "isotope": "55Mn", "quadrupole_coupling_size_MHz": 20.3, "highest_NQR_line_MHz": 5.87}, "Mn2": {"Vzz_1e21_V_per_m2": -3.34, "asymmetry": 0.45, "Vzz_axis": "at right angles to c", "isotope": "55Mn", "quadrupole_coupling_size_MHz": 26.6, "highest_NQR_line_MHz": 7.71}, "Mn3": {"Vzz_1e21_V_per_m2": 3.03, "asymmetry": 0.46, "Vzz_axis": "at 44° to its shortest bond (to Mn)", "isotope": "55Mn", "quadrupole_coupling_size_MHz": 24.2, "highest_NQR_line_MHz": 6.99}}}, "structure": {"cell": {"a": 9.032, "c": 5.027}, "sites": [["Er", "2a", 0, 0, 0], ["Mn", "8h", 0.2464, 0.7464, 0.25], ["Mn", "8i", 0.2227, 0, 0.5275], ["Mn", "8i", 0.3515, 0, 0.0357]], "relaxed_in": "r²SCAN", "starting_structure": "a measured one from the Crystallography Open Database"}, "ground_state": {"method": "r²SCAN", "program": "our DFT code", "energy_above_hull_meV_per_atom": 16, "magnetic_order_without_4f_moments": "antiferromagnetic", "kind_of_order_is_decided_in_this_method": false}, "notes_on_the_results": {"notes": ["In 10²¹ V/m², Vzz comes out as +4.56 (asymmetry 0.00) at Er. That isn't given as a value, since the 4f electrons are frozen as a round shell, which leaves out their own gradient.", "By Löwdin's projections, Mn1's d orbitals hold 5.67 electrons, and dxy + dx²−y² − (dxz + dyz)/2 − dz² is −0.04, with z along the axis of Vzz; Mn2's d orbitals hold 5.56 electrons, and dxy + dx²−y² − (dxz + dyz)/2 − dz² is −0.10, with z along the axis of Vzz; Mn3's d orbitals hold 5.59 electrons, and dxy + dx²−y² − (dxz + dyz)/2 − dz² is +0.02, with z along the axis of Vzz. These counts move charge from anions to cations, so they compare only between sites with like neighbours, and to about 0.03 electron. A positive imbalance makes Vzz more positive, but uneven p orbitals, which aren't counted, often outweigh it.", "The remaining notes are on the crystal's structure and ground state.", "Its volume ends 19% larger than in the measured structure from which it began, which is beyond the usual error.", "The crystal's relaxation began in space group I4/mmm with 13 atoms in the primitive cell, and didn't keep that symmetry.", "The magnetic order is undecided, since the runs disagree on how the lowest states rank.", "Against the structure on which the magnetic orders were first compared, the lowest one's relaxation strains the crystal by up to 1.9% and shifts atoms by up to 0.18 Å."]}, "run_times": {"this_property": ["Our DFT code, r²SCAN single point with electric field gradients, 2 runs (26 atoms, spin-polarised): 50 s (128 k-points) and 70 s (250 k-points) on 16 vCPUs (AMD EPYC).", "Our DFT code, r²SCAN single point (26 atoms, 250 k-points, spin-polarised): 1.7 min on 16 vCPUs (AMD EPYC).", "Together these used 59 vCPU-minutes."]}}